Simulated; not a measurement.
{"formula": "Y3InO", "space_group": "Pm-3m", "property": "relaxed structure and formation energy", "method": {"name": "r²SCAN", "program": "dft", "known_error": "On compounds other than oxides and halides in our tests, it missed measured formation enthalpies by 0.06 eV per atom and volumes by 1.6% on average. Its competing phases and elements may have used one too. Put on one zero, their energies agreed within 0.13 meV per atom in nine of ten, but about one magnetic run in fifty ended in another state."}, "notes": ["A learned potential took the relaxation's first steps, and DFT finished it. No distortion of lower symmetry was looked for, except any that an order of spins or orbitals brings, so the crystal may be unstable against one.", "The hull is built from a list of measured and predicted phases of these elements, in the same method. Most of those were relaxed by a learned potential and then loosely by DFT, which in a few left the potential's cell as it was.", "In our tests the cohesive energies of 22 transition metals missed by 0.4 eV per atom on average, and a compound carries its elements' errors in proportion.", "The states at the Fermi level are averaged over about 0.1 eV.", "The formation energy is relative to hcp Y (ferromagnetic in r²SCAN, unlike the real metal; the moments lower it by about 40 meV per atom), tetragonal In and O₂ molecules.", "Our list of phases has no other structure of this formula, so none was compared."], "structure": {"cell": {"a": 4.771}, "sites": [["Y", "3c", 0, 0.5, 0.5], ["In", "1a", 0, 0, 0], ["O", "1b", 0.5, 0.5, 0.5]], "relaxed_in": "r²SCAN", "before_relaxation": {"source": "a calculated one, made by putting other elements into a structure from the Materials Project or the Crystallography Open Database and relaxing it with the learned potential PET-OMat", "space_group": "Pm-3m", "cell": {"a": 4.783}, "sites": [["Y", "3c", 0, 0.5, 0.5], ["In", "1a", 0, 0, 0], ["O", "1b", 0.5, 0.5, 0.5]]}}, "values": {"formation_energy_eV_per_atom": -1.573, "energy_above_hull_meV_per_atom": 14, "cohesive_energy_eV_per_atom": 5.09, "band_gap_eV": 0.0, "states_at_fermi_level_per_eV_per_atom": 0.58, "unenhanced_sommerfeld_coefficient_mJ_per_K2_per_mol_of_atoms": 1.36, "density_g_per_cm3": 6.08, "volume_Å3_per_atom": 21.73, "magnetic_order": "none", "dimensions_of_bonding": 3, "is_polar": false, "nearest_neighbours_Å": {"Y–O": 2.39, "Y–In": 3.37}, "neighbours": {"Y": "2 O at 2.39 Å (180° apart), 8 Y at 3.37 Å and 4 In at 3.37 Å", "In": "12 Y at 3.37 Å [cuboctahedron]", "O": "6 Y at 2.39 Å [OY₆ octahedron]"}, "lowest_mixture_of_other_formulas": [{"formula": "Y2In", "space_group": "P6_3/mmc", "share_of_atoms": 0.6, "formation_energy_eV_per_atom": -0.495, "structure_is_from": "the Materials Project"}, {"formula": "Y2O3", "space_group": "Ia-3", "share_of_atoms": 0.333, "formation_energy_eV_per_atom": -3.871, "structure_is_from": "the Materials Project"}, {"formula": "Y", "share_of_atoms": 0.067}], "energy_above_that_mixture_meV_per_atom": 14}, "notes_on_the_results": {"notes": ["The relaxed crystal is itself among the listed phases, one built by analogy with a form of Pr₃InO.", "No lower state came from starting with parallel or opposed spins. The first, coarse run had moments, which died in the relaxation."]}, "run_times": {"relaxation_and_ground_state": ["r²SCAN single point, 11 runs: from 6 s (5 atoms, 500 k-points, light settings) to 21 s (10 atoms, 216 k-points, spin-polarised, light settings) on 4 vCPUs (AMD EPYC), summing to 2.1 min.", "r²SCAN relaxation, 2 runs (5 atoms, 500 k-points, spin-polarised, 4 steps): 15 to 16 s each on 4 vCPUs (AMD EPYC).", "r²SCAN single point with band energies (5 atoms, 500 k-points, bands at 85 k-points): 9 s on 4 vCPUs (AMD EPYC).", "Together these used 11 vCPU-minutes."]}}